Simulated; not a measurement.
{"formula": "YSc2Ir9", "space_group": "R-3m", "property": "Bader charges", "method": {"name": "r²SCAN, with Bader's analysis of the density", "program": "our DFT code", "known_error": "In our tests on over 100 crystals, our DFT code's and VASP's mean charges of an element differed by 0.01 e in the median, and by about 0.3 e at most, in perchlorates, where our DFT code's match a calculation with all the electrons."}, "notes": ["Sites are numbered by element in the order of the structure's list, and are given only where an element's atoms differ by 0.05 e or more.", "A Bader charge is not an oxidation state: in a salt it's usually smaller, and in an alloy it also counts how the atoms share the space.", "Our own script averages the atoms' charges, and gives any maximum of the density on a bond between two like atoms of a non-metal or metalloid to those atoms.", "Electrons between the atoms, as in an electride, count as an atom's unless the density has a maximum there.", "The values leave out spin–orbit coupling."], "values": {"mean_charges_e": {"Y": 1.85, "Sc": 1.71, "Ir": -0.59}, "charges_of_unlike_sites_e": {"Ir1": -0.77, "Ir2": -0.41, "Ir3": -0.61}, "mean_basin_volumes_Å3": {"Y": 14.0, "Sc": 10.8, "Ir": 18.5}}, "structure": {"cell": {"a": 5.212, "c": 25.815}, "sites": [["Y", "3a", 0, 0, 0], ["Sc", "6c", 0, 0, 0.1392], ["Ir", "3b", 0, 0, 0.5], ["Ir", "6c", 0, 0, 0.3337], ["Ir", "18h", 0.1656, 0.8344, 0.2494]], "relaxed_in": "r²SCAN", "starting_structure": "a calculated one from the Alexandria database"}, "ground_state": {"method": "r²SCAN", "program": "our DFT code", "energy_above_hull_meV_per_atom": 74, "magnetic_order": "none"}, "run_times": {"this_property": ["Our DFT code, r²SCAN single point with Bader charges (12 atoms, 500 k-points): 63 s on 4 vCPUs (Intel Xeon)."]}}